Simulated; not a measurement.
{"formula": "Y12ScC7", "space_group": "R-3", "property": "relaxed structure and formation energy", "method": {"name": "r²SCAN", "program": "dft", "known_error": "On alloys and other crystals with few anions or none in our tests, it missed measured formation enthalpies by 0.05 eV per atom and volumes by 1.5% on average. Its competing phases and elements may have used any of our builds. Put on one zero, their energies agreed within 0.13 meV per atom in nine of ten, but about one magnetic run in fifty ended in another state."}, "notes": ["A learned potential took the relaxation's first steps, and DFT finished it. No distortion of lower symmetry was looked for, except any that an order of spins or orbitals brings, so the crystal may be unstable against one.", "The hull is built from a list of measured and predicted phases of these elements, in the same method. Most of those were relaxed by a learned potential and then loosely by DFT, which in a few left the potential's cell as it was.", "In our tests the cohesive energies of 22 transition metals missed by 0.4 eV per atom on average, and a compound carries its elements' errors in proportion.", "The states at the Fermi level are averaged over about 0.1 eV.", "A label such as Y1 counts that element's sites, in the structure's order.", "Our list of phases has no other structure of this formula, so none was compared."], "caution": "Some of these results are doubtful; see the notes after them.", "values": {"formation_energy_eV_per_atom": -0.371, "energy_above_hull_meV_per_atom": 69, "cohesive_energy_eV_per_atom": 5.71, "band_gap_eV": 0.0, "states_at_fermi_level_per_eV_per_atom": 0.43, "unenhanced_sommerfeld_coefficient_mJ_per_K2_per_mol_of_atoms": 1.01, "density_g_per_cm3": 4.58, "volume_Å3_per_atom": 21.68, "magnetic_order": "ferromagnetic", "kind_of_order_is_decided_in_this_method": false, "net_moment_μB_per_formula_unit": 1.41, "dimensions_of_bonding": 3, "is_polar": false, "nearest_neighbours_Å": {"Y–C": 2.4, "Sc–C": 2.56}, "neighbours": {"Y1": "3 C (1 at 2.40 and 2 at 2.56 Å), 9 Y at 3.43 to 3.70 Å and 1 Sc at 3.52 Å", "Y2": "3 C (1 at 2.44, 1 at 2.45 and 1 at 2.48 Å), 8 Y at 3.33 to 3.70 Å and 1 Sc at 3.42 Å", "Sc": "6 C at 2.56 Å and 12 Y (6 at 3.42 and 6 at 3.52 Å) [ScC₆ octahedron]", "C1": "6 Y at 2.48 Å", "C2": "5 Y at 2.40 to 2.56 Å and 1 Sc at 2.56 Å"}, "lowest_mixture_of_other_formulas": [{"formula": "Y2C", "space_group": "R-3m", "share_of_atoms": 0.877, "formation_energy_eV_per_atom": -0.418, "structure_is_from": "the Materials Project"}, {"formula": "Sc4C3", "space_group": "I-43d", "share_of_atoms": 0.087, "formation_energy_eV_per_atom": -0.641, "structure_is_from": "the Materials Project"}, {"formula": "Y3C4", "space_group": "P4/mnc", "share_of_atoms": 0.035, "formation_energy_eV_per_atom": -0.475, "structure_is_from": "the Materials Project"}], "energy_above_that_mixture_meV_per_atom": 69}, "structure": {"cell": {"a": 13.069, "c": 8.795}, "sites": [["Y", "18f", 0.0331, 0.4453, 0.6581], ["Y", "18f", 0.0494, 0.884, 0.3223], ["Sc", "3a", 0, 0, 0], ["C", "3b", 0, 0, 0.5], ["C", "18f", 0.0534, 0.8723, 0.8341]], "relaxed_in": "r²SCAN", "before_relaxation": {"source": "a calculated one from the Alexandria database", "space_group": "R-3", "cell": {"a": 13.067, "c": 8.782}, "sites": [["Y", "18f", 0.0334, 0.4454, 0.659], ["Y", "18f", 0.0486, 0.8828, 0.3228], ["Sc", "3a", 0, 0, 0], ["C", "3b", 0, 0, 0.5], ["C", "18f", 0.0529, 0.8718, 0.834]]}}, "notes_on_the_results": {"notes": ["Through its 3 C, Y1 shares edges with 1 Y and 1 Sc, and corners with 10 Y (Y–C–Y 91 to 176°) and 1 Sc. Through its 3 C, Y2 shares edges with 2 Y and 1 Sc, and corners with 9 Y (Y–C–Y 91 to 180°). Through its 6 C, Sc shares edges with 12 Y, and corners with 6 Y.", "The formation energy is relative to hcp Y (ferromagnetic in r²SCAN, unlike the real metal; the moments lower that metal by about 40 meV per Y atom), hcp Sc (ferromagnetic in r²SCAN, unlike the real metal; the moments lower that metal by about 40 meV per Sc atom) and graphite.", "The magnetic order is undecided, since the lowest states are too close to rank with confidence. DFT often gives a metal weak moments that the real one lacks, so this one's may not be real."]}, "run_times": {"relaxation_and_ground_state": ["The learned potential PET-MAD, first guess at the structure, which DFT may not use (20 atoms): 10 s on 4 vCPUs (Intel Xeon).", "r²SCAN single point (20 atoms, 3×3×3 k-mesh, spin-polarised): 40 s on 4 vCPUs (Intel Xeon).", "r²SCAN single point, 11 runs: from 8 s (20 atoms, 100 k-points, light settings) to 2.7 min (20 atoms, 100 k-points, spin-polarised, light settings) on 16 vCPUs, summing to 9.0 min.", "r²SCAN relaxation (20 atoms, 5×5×5 k-mesh, spin-polarised, 5 steps): 34 s on 16 vCPUs (AMD EPYC).", "r²SCAN single point with band energies (20 atoms, 6×6×6 k-mesh, bands at 90 k-points, spin-polarised): 49 s on 16 vCPUs (AMD EPYC).", "Together these used 2.8 vCPU-hours."]}}